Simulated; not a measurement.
{"formula": "CrNiIr2", "space_group": "I4/mmm", "property": "optical response and colour of a metal", "method": {"name": "r²SCAN", "program": "dft", "known_error": "In our tests on 21 metals, its reflectance near 633 nm missed the measured one by 4 percentage points in the median, but by 19 to 28 in copper, TiN and AuAl₂, and in an earlier test by 38 in VN."}, "notes": ["The spectrum is that of independent particles, without local fields or spin–orbit coupling. The free electrons' damping isn't calculated, but taken as 0.1 eV. The transitions between bands are smeared by 0.1 eV, and their lifetimes, which would smooth peaks and dips, are left out.", "A reflectance is a flat surface's at normal incidence, and the colour is that of its mirror reflection in daylight. They and ε are means over polarisations. The film is free-standing and has that mean ε, and the sunlight is AM1.5G. The sphere is far smaller than the wavelength, and a value for a range is a mean over photon energy. The dip is the lowest clear local minimum from 390 to 750 nm, and its place is only rough.", "These are the figures of the magnetic order that is given, and can change much with that order. The plasma energy and colour can be far off if the moments are false.", "The lowest plasmon is taken as the first energy at which ε₁ rises through zero with an ε₂ under 2, or under 5 if that zero is sharp.", "The remaining notes are on the crystal's structure and ground state.", "r²SCAN puts the magnetic metals Cr, Fe and Co too low in energy beside many of their compounds, so one that has been made can seem unstable, most of all where that element is among its competing phases.", "r²SCAN can give a metal moments that are too large, or that the real one lacks, and can choose the wrong order."], "caution": "The crystal's structure or ground state is in some doubt; see the notes after the results.", "structure": {"cell": {"a": 3.779, "c": 7.27}, "sites": [["Cr", "2a", 0, 0, 0], ["Ni", "2b", 0, 0, 0.5], ["Ir", "4d", 0, 0.5, 0.25]], "relaxed_in": "r²SCAN", "starting_structure": "a calculated one from the Alexandria database"}, "values": {"unscreened_plasma_energy_of_free_electrons_eV": 5.82, "least_unscreened_plasma_energy_over_polarisations_eV": 5.41, "polarisation_of_plasmon_and_onset": "across c", "lowest_plasmon_eV": null, "interband_onset_eV": null, "reflectance_percent": {"450 nm": 67, "550 nm": 63, "633 nm": 63, "650 nm": 63}, "permittivity_at_633_nm": {"ε1": -4.1, "ε2": 32}, "dip_in_reflectance": {"wavelength_nm": 580, "reflectance_percent": 62}, "interband_ε2": {"0.5 eV": 114, "0.75 eV": 65, "1 eV": 56, "1.25 eV": 49, "1.5 eV": 44, "2 eV": 32, "3 eV": 26, "5 eV": 6.4}, "plasmonic_quality_−ε1/ε2_at_633_nm": 0.13, "colour_CIELAB": {"L*": 84, "a*": 1, "b*": -3, "C*": 3}, "sunlight_absorbed_by_an_opaque_piece_percent": 30, "daylight_through_a_10_nm_film_percent": 12, "width_of_hyperbolic_range_eV": 0.0, "absorption_of_a_small_sphere_in_water_um2_per_um3": {"400 to 700 nm": 8.2, "700 to 1350 nm": 3.1}, "mean_interband_ε2_from_800_to_2500_nm": 61}, "ground_state": {"method": "r²SCAN", "program": "dft", "energy_above_hull_meV_per_atom": 79, "magnetic_order": "ferrimagnetic", "kind_of_order_is_decided_in_this_method": false}, "notes_on_the_results": {"notes": ["The free electrons' plasma energy is 5.82 eV (6.0 across c and 5.4 along c). The plasmon is given for light polarised across c, where the crystal conducts best. That polarisation's ε₁ first rises through zero at 2.09 eV, but with an ε₂ of 29 that is too damped to count as a plasmon. That polarisation has no plasmon up to 24 eV.", "For light polarised across c, the ε₂ of the transitions between bands is already over 1 at 0.3 eV, the lowest energy that is looked at, so no onset is given.", "At 633 nm, depending on the polarisation, it reflects 61% across c and 66% along c, a contrast of 5 points.", "The absorption of a small sphere of it in water has no strong, clear peak between 0.5 and 5 eV, but rises to 68 μm² per μm³ by 5 eV. The sphere's plasmon needs ε₁ near −3.5 and a small ε₂.", "From 2.09 eV to 2.49 eV, ε₁ is negative for one polarisation and positive for another. But to count as hyperbolic it has to be larger in size than ε₂ in both, and no such range is 0.05 eV wide. Within that stretch it comes nearest at 2.24 eV, where ε is 2.2 + 32i across c and −12 + 36i along c.", "The remaining notes are on the crystal's structure and ground state.", "The magnetic order is undecided, since the lowest states are too close to rank with confidence."]}, "run_times": {"this_property": ["r²SCAN single point with independent-particle optics (4 atoms, 3,888 k-points, 972-point k-mesh for the optics, 74 bands, k·p interpolation between the k-points, spin-polarised): 1.9 min on 4 vCPUs (Intel Xeon)."]}}